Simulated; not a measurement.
{"formula": "TiTe3O8", "space_group": "Ia-3", "property": "electronic permittivity and Born charges", "method": {"name": "HSE06 perturbation theory, with the ions held, on the structure from r²SCAN", "program": "dft", "known_error": "In our tests of HSE06 on 19 crystals without moments, the electronic permittivity was typically 2% from the measured one, and at worst 35% too low."}, "notes": ["The indices and the reflectance, at normal incidence, hold well below the gap and above the vibrations, and the polarisability is by Clausius and Mossotti's relation.", "Tensors have x along a and y in the plane of a and b, and a Born tensor is that of the atom at its site's listed position, with a row for each direction of the field. An element's sites are numbered in the structure's order.", "The structure's stability wasn't tested in HSE06.", "The values leave out spin–orbit coupling.", "The remaining notes are on the crystal's structure and ground state.", "In a wide-gap oxide of Ti, V, Nb, Ta, Mo or W, the gap in r²SCAN is typically 0 to 15% below the measured edge of absorption, by our tests."], "structure": {"cell": {"a": 11.061}, "sites": [["Ti", "8a", 0, 0, 0], ["Te", "24d", 0.2071, 0, 0.25], ["O", "16c", 0.1721, 0.1721, 0.1721], ["O", "48e", 0.061, 0.1334, 0.599]], "relaxed_in": "r²SCAN", "starting_structure": "a measured one from the Crystallography Open Database"}, "values": {"electronic_permittivity": 4.73, "refractive_index": 2.18, "principal_refractive_indices": [2.175, 2.175, 2.175], "birefringence": 0.0, "reflectance_below_the_gap": 0.137, "electronic_polarisability_Å3_per_formula_unit": 22.4, "electronic_permittivity_tensor": [[4.73, 0, 0], [0, 4.73, 0], [0, 0, 4.73]], "born_charges_e": [{"site": "Ti", "mean": 6.6, "tensor": [[6.6, 1.04, -0.37], [-0.37, 6.6, 1.04], [1.04, -0.37, 6.6]]}, {"site": "Te", "mean": 4.56, "tensor": [[3.17, 0, 0], [0, 5.15, -0.95], [0, -1.83, 5.36]]}, {"site": "O1", "mean": -2.69, "tensor": [[-2.69, 0.25, 1.4], [1.4, -2.69, 0.25], [0.25, 1.4, -2.69]]}, {"site": "O2", "mean": -2.48, "tensor": [[-1.75, -0.13, 0.16], [-0.59, -3.61, -1.94], [-0.13, -1.13, -2.08]]}]}, "measured": ["Measured: refractive index 2.34 (winstanleyite, at 589 nm)."], "ground_state": {"method": "r²SCAN", "program": "dft", "energy_above_hull_meV_per_atom": 0, "magnetic_order": "none"}, "run_times": {"this_property": ["HSE06 single point (48 atoms, 2×2×2 k-mesh): 30 s on 16 vCPUs (AMD EPYC).", "HSE06 DFPT permittivity and Born charges with their ground state (48 atoms, 2×2×2 k-mesh, further k-points of its own for the field's response): 74 s on 32 vCPUs (AMD EPYC).", "Together these used 47 vCPU-minutes."]}}